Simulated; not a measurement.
{"formula": "Sr2Ir2In3", "space_group": "C2/m", "property": "plasma frequency and Fermi velocity", "method": {"name": "r²SCAN", "program": "The DFT code and BoltzTraP2 26.3.1", "known_error": "In our tests on 28 metals, its plasma frequencies missed the measured ones by 13% in the median and were mostly too high, most of all in the magnets Fe and FeSn, at 1.7 and 2.6 times the measured."}, "notes": ["BoltzTraP2 interpolated the bands from 2496 irreducible k-points. The sums over the Fermi surface are at 300 K, without spin–orbit coupling. The plasma frequency is Drude's, unscreened. All electrons are taken to have one mean free path λ, which isn't calculated. Correlations that make electrons heavier are left out."], "values": {"plasma_frequency_eV": 3.02, "rms_fermi_velocity_1e5_m_per_s": 4.83, "resistivity_times_mean_free_path_1e-16_ohm_m2": 27.7, "lowest_plasma_frequency_eV": 2.24, "highest_plasma_frequency_eV": 3.61, "resistivity_times_mean_free_path_along_best_axis_1e-16_ohm_m2": 20.2, "resistivity_times_mean_free_path_along_worst_axis_1e-16_ohm_m2": 48.6}, "structure": {"cell": {"a": 11.071, "b": 4.327, "c": 7.882, "beta": 115.87}, "sites": [["Sr", "4i", 0.3538, 0, 0.2221], ["Ir", "4i", 0.3732, 0, 0.7942], ["In", "2a", 0, 0, 0], ["In", "4i", 0.1426, 0, 0.4448]], "relaxed_in": "r²SCAN", "starting_structure": "a calculated one from the Open Quantum Materials Database"}, "ground_state": {"method": "r²SCAN", "program": "dft", "energy_above_hull_meV_per_atom": 33, "magnetic_order": "none"}, "notes_on_the_results": {"notes": ["The plasma frequency is 3.61 eV along b, 3.04 at 2° from the normal to the ab plane and 2.24 at 2° from a, with a root mean square of 3.02. On their own k-mesh, these sums have 0.36 states per eV and atom at the Fermi level.", "The resistivity times λ is 20.2 × 10⁻¹⁶ Ω m² along b, 26.2 at 7° from the normal to the ab plane and 48.6 at 7° from a, with a harmonic mean of 27.7."]}, "run_times": {"this_property": ["r²SCAN single point with band energies, 8 runs (7 atoms, 288 k-points): from 12 s (bands at 352 k-points) to 25 s (bands at 1,248 k-points) on 16 vCPUs, summing to 2.3 min.", "BoltzTraP2, band interpolation and Boltzmann transport, 4 runs (7 atoms, 4 bands): from 5 s (128 irreducible k-points) to 47 s (2,496 irreducible k-points) on 4 vCPUs (AMD EPYC), summing to 64 s.", "Together these used 41 vCPU-minutes."]}}